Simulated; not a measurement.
{"material": "amorphous As₃₁Sb₂₆S₂₅Se₁₈", "nominal_atomic_percent": {"As": 31.0, "S": 25.0, "Sb": 26.0, "Se": 18.0}, "how_its_cells_were_made": "A learned potential (a NEP) cooled 6 melts of about 100 atoms (starting temperature 1200 K) at 0.7 K/ps, under 0.3 GPa, and another, PET-MAD, annealed them. VASP, in r²SCAN+rVV10 without spin, then relaxed each glass's atoms and volume at 0 K. The melts were cooled under a load, which was chosen to bring six trial glasses near their measured densities. So fast a quench leaves more disorder than a real glass has, and the composition may really crystallise or unmix.", "cell": "Number 5 of 6. One cell's values scatter about the glass's.", "atoms_in_the_cell": {"As": 30, "S": 25, "Sb": 26, "Se": 18}, "structure": {"method": "A learned potential's quench, last relaxed in r²SCAN+rVV10 by our DFT code.", "cubic_cell_side_angstrom": 14.002, "positions_angstrom": {"As": [[12.4, 10.27, 4.67], [10.66, 10.68, 9.84], [5.26, 5.04, 10.29], [7.93, 4.42, 0.97], [10.46, 5.95, 11.04], [12.45, 8.4, 7.86], [2.06, 10.08, 0.76], [6.98, 7.08, 8.44], [12.91, 5.65, 10.64], [10.26, 3.35, 6.57], [9.24, 6.12, 7.96], [10.17, 3.54, 0.36], [7.0, 10.84, 3.69], [5.33, 12.69, 11.25], [10.26, 3.49, 11.31], [9.81, 6.27, 4.07], [10.1, 8.19, 7.02], [12.35, 4.8, 6.54], [5.1, 1.19, 11.4], [10.7, 11.52, 7.43], [13.8, 3.44, 5.01], [6.77, 12.48, 13.27], [8.86, 9.31, 8.86], [12.1, 6.65, 4.95], [13.39, 5.21, 3.3], [8.65, 5.02, 5.84], [10.64, 2.17, 4.51], [13.5, 6.18, 8.31], [8.27, 11.11, 7.28], [7.05, 12.64, 8.73]], "S": [[9.11, 11.33, 4.38], [7.12, 8.79, 4.6], [7.03, 6.43, 10.63], [12.13, 9.0, 10.03], [4.96, 1.79, 3.96], [5.46, 9.71, 10.31], [5.34, 1.78, 9.26], [8.55, 12.02, 11.92], [1.43, 9.31, 10.99], [0.56, 0.72, 6.79], [8.03, 0.86, 5.92], [1.74, 6.49, 5.51], [13.85, 11.41, 7.84], [3.43, 12.47, 8.49], [3.74, 8.94, 3.55], [1.94, 1.03, 10.44], [6.71, 3.82, 13.17], [12.29, 12.49, 4.32], [4.4, 1.12, 0.45], [8.22, 6.59, 0.31], [0.64, 10.2, 4.21], [10.32, 9.11, 13.36], [7.73, 0.81, 2.1], [3.41, 12.08, 12.37], [13.45, 2.65, 12.45]], "Sb": [[12.65, 3.05, 10.14], [13.28, 13.75, 8.52], [4.23, 3.59, 1.06], [9.67, 9.83, 1.66], [2.0, 5.71, 12.47], [3.9, 7.66, 5.72], [1.61, 7.73, 1.93], [0.37, 11.69, 2.15], [5.79, 7.71, 2.73], [1.48, 1.15, 0.98], [10.94, 4.15, 2.87], [7.62, 1.68, 12.26], [3.71, 9.2, 11.96], [5.16, 10.71, 8.06], [5.9, 0.06, 6.81], [2.29, 4.14, 5.8], [7.5, 2.37, 4.02], [0.02, 9.6, 13.06], [10.65, 6.26, 13.81], [2.86, 1.46, 8.21], [12.19, 0.66, 13.16], [8.2, 9.56, 12.08], [1.86, 11.73, 6.47], [10.14, 13.3, 3.23], [1.62, 12.57, 10.66], [5.32, 13.95, 2.42]], "Se": [[10.26, 12.22, 0.89], [3.42, 6.71, 10.41], [8.41, 2.7, 10.02], [5.27, 5.6, 3.97], [2.42, 9.31, 7.29], [6.47, 10.14, 13.97], [3.12, 3.41, 12.67], [10.78, 13.86, 7.68], [2.08, 13.51, 2.95], [5.38, 12.04, 5.08], [13.75, 7.16, 0.03], [0.14, 12.88, 12.99], [1.91, 3.35, 2.33], [3.52, 6.64, 0.42], [12.81, 1.12, 1.61], [1.95, 3.93, 8.43], [5.58, 5.13, 7.89], [12.07, 9.15, 2.48]]}}, "density": {"method": "The volume that VASP's r²SCAN+rVV10 gave after the learned potential's quench.", "known_error": "It was about 4% under the measured density in 32 chalcogenide glasses and films.", "g_per_cm3": 4.62}, "thermal_conductivity": {"method": "Calculated by the harmonic theory of Allen and Feldman, in r²SCAN+rVV10 without spin, by our plane-wave PAW DFT code. That relaxed the cell's atoms again at its volume, to 0.003 eV/Å, and found its force constants by perturbation theory, at 300 eV and Γ. They were interpolated to 4×4×4 wavevectors, with the long-ranged forces of the Born charges. A mode's diffusivity sums its couplings to the others by the heat flux, and we gave that sum's delta function a Gaussian's standard deviation of 0.44 meV, which is four spacings of the lower half of the modes. The modes have Bose–Einstein statistics, and the structure is frozen at every temperature. Anharmonicity, the long free paths of sound waves, any electrons' heat and a film's interfaces are left out.", "known_error": "It usually reads low, and it failed its check on changes. For about 35 chalcogenide glasses and films at room temperature, it gave a median of about 0.75 of the measured value, and 0.6 to 1.15 for eight in ten. Most bulk selenides read about 0.7, as did Ge₂Sb₂Te₅, the best-measured film, while one laboratory's films and two Te-rich glasses mostly read high. It followed the changes among bulk Ge–Ga–Se glasses, but among like tellurides it did worse than assuming none. Other temperatures are unchecked, and many such glasses soften or crystallise below 600 K.", "cautions": ["Some of these results are doubtful; see the notes after them."], "at_300_k_w_per_m_k": 0.171, "along_x_y_and_z_at_300_k_w_per_m_k": [0.185, 0.171, 0.156], "by_temperature_w_per_m_k": {"100 K": 0.152, "150 K": 0.162, "200 K": 0.167, "250 K": 0.169, "300 K": 0.171, "400 K": 0.172, "500 K": 0.173, "600 K": 0.173}, "notes_on_the_results": {"cautions": ["In this cell, some interpolated modes away from Γ are imaginary, and are left out."]}}, "dielectric_response": {"method": "Perturbation theory in r²SCAN+rVV10 by our DFT code, on one shifted k-point, with the ions' part from the harmonic modes at Γ. One soft mode can dominate that part in a cell.", "known_error": "These weren't checked against measurements, and defect levels in a quenched cell's gap can inflate them. In 99 chalcogenide cells the electronic constant was a median 6% above that of a method in VASP, and the static one 9%. In this cell, the program warned that the k-points may be too few for this response.", "electronic_dielectric_constant": 10.9, "static_dielectric_constant": 23.6, "mean_born_charges_e": {"As": 0.46, "S": -2.17, "Sb": 3.04, "Se": -2.15}}, "run_times": ["r²SCAN+rVV10 relaxation, perturbation theory with a field and Allen–Feldman sums in our DFT code (99 atoms): 837 s on 16 vCPUs (AMD EPYC)."]}